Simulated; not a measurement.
{"formula": "Mg3Bi2", "space_group": "P-3m1", "property": "relaxed structure and ground state", "method": {"name": "r²SCAN+rVV10", "program": "dft", "spin_orbit_shift_from": {"band gap": "r²SCAN+rVV10+SOC", "formation energy": "r²SCAN+rVV10+SOC"}, "in_general": "The crystal is relaxed with density functional theory in a plane-wave PAW code, using r²SCAN+rVV10, with spin. That is r²SCAN, a meta-GGA functional, with the nonlocal rVV10 term for dispersion forces. DFT starts from a learned potential's guess (PET-MAD or PET-OMat) where that lies near the starting structure, and from the starting structure too where the guess goes far. A few collinear magnetic orders are tried wherever a moment survives, and the relaxation keeps the starting symmetry unless such an order lowers it. All this is at 0 K, for perfectly ordered crystals, without zero-point energy, spin–orbit coupling or a Hubbard U."}, "values": {"volume_Å3_per_atom": 27.58, "density_g_per_cm3": 5.91, "formation_energy_eV_per_atom": -0.311, "cohesive_energy_eV_per_atom": 2.42, "band_gap_eV": 0.26, "least_direct_gap_eV": 0.45, "formation_energy_with_spin_orbit_eV_per_atom": -0.284, "band_gap_with_spin_orbit_eV": 0.0, "magnetic_order": "none"}, "structure": {"cell": {"a": 4.647, "c": 7.373}, "sites": [["Mg", "1a", 0, 0, 0], ["Mg", "2d", "1/3", "2/3", 0.3711], ["Bi", "2d", "1/3", "2/3", 0.7773]], "relaxed_in": "r²SCAN+rVV10", "starting_structure": "a calculated one from the Materials Project", "before_relaxation": {"space_group": "P-3m1", "cell": {"a": 4.676, "c": 7.407}, "sites": [["Mg", "1a", 0, 0, 0], ["Mg", "2d", "1/3", "2/3", 0.37], ["Bi", "2d", "1/3", "2/3", 0.777]]}}, "notes_on_the_results": {"notes": ["Relaxed Mg₃Bi₂: space group P-3m1, 5 atoms in the primitive cell, 27.58 Å³ per atom, 5.91 g/cm³", "Neighbours: Mg1 has 6 Bi at 3.15 Å [octahedron, angles 85 to 95°]. Mg2 has 4 Bi (3 at 2.90 and 1 at 2.99 Å) and 3 Mg at 3.29 Å. Bi has 7 Mg (3 at 2.90, 1 at 2.99 and 3 at 3.15 Å).", "Formation energy: −0.311 eV per atom, from hcp Mg (space group P6_3/mmc) and rhombohedral Bi (space group R-3m).", "Magnetism: no moments survive from a start with parallel spins.", "Band gap (r²SCAN+rVV10): 0.26 eV, indirect, from Γ to a point near k = (0.43, 0, 0.33). The least direct gap is 0.45 eV, at Γ. Here k is in the reciprocal axes of the conventional cell.", "Band gap in r²SCAN+rVV10, with spin–orbit coupling: none, as the valence and conduction bands overlap by at least 0.21 eV. Without it the gap is 0.26 eV.", "In r²SCAN+rVV10 the coupling raises the formation energy by 0.027 eV per atom, to −0.284."]}, "run_times": {"this_calculation": ["r²SCAN+rVV10 single point, 5 runs (5 atoms): from 4 s (320 k-points) to 12 s (108 k-points, spin-polarised, light settings) on 4 vCPUs, summing to 34 s.", "r²SCAN+rVV10 relaxation (5 atoms, 196 k-points, 6 steps): 7 s on 4 vCPUs (AMD EPYC).", "r²SCAN+rVV10 single point with band energies, 4 runs (5 atoms, 240 k-points): from 4 s (bands at 4 k-points) to 7 s (bands at 118 k-points) on 4 vCPUs (AMD EPYC), summing to 21 s.", "r²SCAN+rVV10+SOC single point with band energies (5 atoms, 108 k-points, bands at 9 k-points): 6 s on 4 vCPUs (AMD EPYC).", "Together these used 4.5 vCPU-minutes."]}}